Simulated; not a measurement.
{"formula": "EuNi5As3", "space_group": "Cmcm", "property": "Mössbauer parameters", "of": {"nucleus": "151Eu"}, "method": {"name": "r²SCAN", "program": "dft", "known_error": "In our tests its isomer shifts missed 26 measured ones by 1.3 mm/s on average, of a range of 14."}, "notes": ["The parameters are for atoms at rest. Velocities are for the γ ray of 21.54 keV. The coupling is eQVzz, for the ground level's tabulated quadrupole moment Q of +903 mb (Stone, IAEA, INDC(NDS)-0833, 2021).", "The isomer shift is against EuF₃, from the density at the nucleus by a straight line that is fitted to the measured shifts of 26 sites. It spreads the shifts of Eu(II) about half as widely again as they are measured. For Eu(III) it has held only in oxides and a fluoride. Beside Cl and Br, r²SCAN left that ion partly divalent, and its shift 4 mm/s too low. We haven't compared this nucleus's calculated couplings with measured ones.", "Spin–orbit coupling is left out, which can move the gradients at and beside Eu. In our tests it moved some heavy elements' by next to nothing, and Bi's in Bi₂Se₃ by over half.", "The gradients are those of the magnetic state, whose order, uneven filling of the orbitals or slight distortion can give a site a gradient or an asymmetry that the structure's symmetry forbids.", "In a metal, Eu that is really trivalent or of intermediate valence can come out too nearly divalent, with a shift that is several mm/s too low.", "The remaining notes are on the crystal's structure and ground state.", "r²SCAN puts Eu's filled 4f levels too high, which narrows the gap of a compound of divalent Eu or closes it, and its volume can be 5% too small.", "r²SCAN can choose the wrong magnetic order in a metal."], "caution": "The crystal's structure or ground state is in some doubt; see the notes after the results.", "values": {"sites": {"Eu": {"isomer_shift_mm_per_s": -10.2, "quadrupole_coupling_mm_per_s": 1.85, "Vzz_1e21_V_per_m2": 1.47, "asymmetry": 0.66, "Vzz_axis": "along a"}}}, "structure": {"cell": {"a": 3.712, "b": 12.093, "c": 11.755}, "sites": [["Eu", "4c", 0, 0.1638, 0.25], ["Ni", "4a", 0, 0, 0], ["Ni", "8f", 0, 0.1933, 0.5668], ["Ni", "8f", 0, 0.4513, 0.1444], ["As", "4c", 0, 0.8853, 0.25], ["As", "8f", 0, 0.3789, 0.543]], "relaxed_in": "r²SCAN", "starting_structure": "a calculated one from the Materials Project"}, "ground_state": {"method": "r²SCAN", "program": "dft", "energy_above_hull_meV_per_atom": 0, "magnetic_order": "antiferromagnetic", "kind_of_order_is_decided_in_this_method": false}, "notes_on_the_results": {"notes": ["No hyperfine field is given, since in our tests at Eu and Gd its contact part was 3 to 8 times the whole measured field.", "The remaining notes are on the crystal's structure and ground state.", "The magnetic order is undecided, since the lowest states are too close to rank with confidence."]}, "run_times": {"this_property": ["r²SCAN single point with electric field gradients, 2 runs (36 atoms, spin-polarised): 1.7 min (108 k-points) and 2.8 min (180 k-points) on 16 vCPUs (AMD EPYC)."]}}